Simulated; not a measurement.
{"formula": "Bi3GaO6", "space_group": "Cmc2_1", "property": "band gap", "method": {"name": "HSE06, without phonons or spin–orbit coupling, but for the values that name the coupling", "program": "dft", "known_error": "In our tests on 56 compounds of Tl, Pb or Bi, HSE06 without spin–orbit coupling missed the measured gap by 0.5 eV on average, and was usually too wide."}, "notes": ["HSE06's band edges were sought on its k-mesh, at points where the ground state's bands lie at or near their edges, and where its own levels pointed to a narrower gap. So a place that symmetry doesn't fix is usually taken from those bands, and is only rough.", "The change that spin–orbit coupling makes to the gap is from HSE06 made self-consistent with it.", "In our tests on 16 gaps under 4 eV, HSE06 with the coupling was 0.2 eV narrower than measured on average, and it can be 1 eV narrower in an ionic crystal.", "Coordinates of k are in the reciprocal axes of the conventional cell."], "structure": {"cell": {"a": 9.516, "b": 11.87, "c": 5.447}, "sites": [["Bi", "4a", 0, 0.1005, 0], ["Bi", "8b", 0.1917, 0.3828, -0.0135], ["Ga", "4a", 0, 0.3047, 0.5409], ["O", "4a", 0, 0.276, 0.2131], ["O", "4a", 0, 0.4395, 0.7151], ["O", "8b", 0.1494, 0.0334, 0.2598], ["O", "8b", 0.1634, 0.2492, 0.6943]], "relaxed_in": "r²SCAN", "starting_structure": "a calculated one from the Alexandria database"}, "values": {"band_gap_eV": 3.69, "gap_type": "indirect", "valence_top_at": "near k = (0, 1, 0.43)", "conduction_bottom_at": "near k = (0, 0.2, 0.32)", "least_direct_gap_eV": 3.87, "least_direct_gap_at": "zone-boundary point k = (0, 1, 0)", "band_gap_with_spin_orbit_eV": 3.01, "least_direct_gap_with_spin_orbit_eV": 3.14}, "ground_state": {"method": "r²SCAN", "program": "dft", "energy_above_hull_meV_per_atom": 58, "band_gap_eV": 3.02, "band_gap_with_spin_orbit_eV": 2.39, "magnetic_order": "none"}, "run_times": {"this_property": ["HSE06 single point with band energies, 2 runs (20 atoms): 26 s (16 k-points, bands at 3 k-points) and 44 s (3×3×3 k-mesh, bands at 5 k-points) on 16 vCPUs (AMD EPYC).", "HSE06+SOC single point with band energies (20 atoms, 3×3×3 k-mesh, bands at 5 k-points): 5.6 min on 16 vCPUs (AMD EPYC).", "Together these used 1.8 vCPU-hours."]}}